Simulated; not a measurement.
{"formula": "HfCo2Si2", "space_group": "I4/mmm", "property": "Raman spectrum", "method": {"name": "harmonic modes at Γ, from force constants by perturbation theory in r²SCAN", "program": "The DFT code, with our own scripts for the modes and their symmetries", "known_error": "In our tests on 8 metals, half of 23 measured Raman lines were met within 2.1%, but three were 13 to 15% off."}, "notes": ["Only a few kinds of bond are examined in naming a mode's motion, so it may also stretch others.", "The lines' areas aren't calculated.", "The k-points can move a metal's low modes far: in our tests a denser mesh raised one by half in one metal, and made a large imaginary one real in another.", "The values leave out spin–orbit coupling."], "caution": "Some of these results are doubtful; see the notes after them.", "values": {"lines_allowed_by_symmetry": 4, "strongest_line_cm-1": null, "strongest_line_percent_of_area": null, "strongest_line_efficiency_1e-9_per_cm_per_sr": null, "total_efficiency_1e-9_per_cm_per_sr": null, "lines": [{"frequency_cm-1": 238, "symmetry": "B1g", "kinetic_energy_and_motion": "Co 100%"}, {"frequency_cm-1": 260, "symmetry": "Eg", "kinetic_energy_and_motion": "Co 61%, Si 39%"}, {"frequency_cm-1": 432, "symmetry": "Eg", "kinetic_energy_and_motion": "Si 61%, Co 39%; stretches Co–Si"}, {"frequency_cm-1": 533, "symmetry": "A1g", "kinetic_energy_and_motion": "Si 100%; stretches Si–Si and Co–Si"}], "optical_modes_by_where_symmetry_allows_them": {"Raman": "A1g + B1g + 2Eg", "infrared": "2A2u + 2Eu"}}, "structure": {"cell": {"a": 3.7, "c": 9.545}, "sites": [["Hf", "2a", 0, 0, 0], ["Co", "4d", 0, 0.5, 0.25], ["Si", "4e", 0, 0, 0.3782]], "relaxed_in": "r²SCAN", "starting_structure": "a calculated one from the Materials Project"}, "ground_state": {"method": "r²SCAN", "program": "dft", "energy_above_hull_meV_per_atom": 0, "magnetic_order": "none"}, "notes_on_the_results": {"notes": ["In r²SCAN the crystal has no gap, so any laser would be in resonance.", "A separate calculation of its harmonic spectrum, by frozen waves, found no imaginary mode at its own wavevectors."]}, "run_times": {"this_property": ["r²SCAN DFPT Γ-point phonons with their ground state (5 atoms, 1,600 k-points): 2.7 min on 16 vCPUs (AMD EPYC)."]}}